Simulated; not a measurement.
{"material": "amorphous SiO₂/largely crystalline HfO₂ with an oxide layer of 50% Ac and 50% Ge", "family": "dipole layers between amorphous silica and largely crystalline hafnia", "design": {"dopant": "Ge", "codopant": "Ac", "share": 50}, "added_cations_1e14_per_cm2": {"Ac": 3.63, "Ge": 3.63}, "method": "Learned potentials made this structure. NEP89 quenched the two films, and PET-MAD relaxed them, and then, with every mass set to 25 u, melted the middle of the stack at 5000 K, held it at 3200 K for 4.5 ps, cooled it to 1400 K in 9 ps and then to 100 K, and relaxed it. r²SCAN at 500 eV (PAW, Γ point, dipole correction) then relaxed it for up to 12 steps, towards 0.12 eV/Å. Atoms tagged 0 stayed where the potentials put them, and those tagged 2 moved as one body. The undoped stacks' and crystalline oxides' values were calculated beforehand in the DFT code, with the same PAW files. A threshold shift is the vacuum step of a blank, which is the same stack with a layer of HfO₂, less this stack's.", "check_against_measurements": "This method missed its check: for six elements, differences between mean shifts were 0.32 V off, where 0.25 was allowed and predicting no change gives 0.44. That supports a large change's direction, and not its size. The other quantities are unchecked. No measured shift was compared for Ac. No measured shift was compared for Ge.", "limits": "There is no silicon channel, gate metal or fixed charge, and the layer was put at the interface by hand. The potentials have no explicit long-range electrostatics. PET-MAD's energies favour large dipoles more than r²SCAN's do, so it probably exaggerates differences between layers. The slab's free faces can set its gap. The melt's height is fixed by an assumed volume for each oxide, which the added thickness mostly repeats.", "note": "This is one small glass. Its step scatters from glass to glass by 0.6 to 1.2 V, depending on the layer, so only the mean of many is a prediction. A state's shares are as the DFT code divides it among the atoms, and another division would give other shares.", "zero_of_the_shifts": "The blank only adds HfO₂ to HfO₂, which should shift nothing, yet its vacuum step lies 0.26 ± 0.05 V from that of the stack with no layer, for an unknown cause. So the zero of these shifts is unsure by about that much, and those from the blank were mostly more negative than the measured ones.", "threshold_shift_of_all_cells_V": {"mean": -0.442, "standard_error": 0.082, "cells": 124, "mean_from_the_stack_with_no_layer": -0.177}, "r2SCAN": {"vacuum_step_hafnia_less_silica_eV": -0.283, "slab_gap_eV": 2.929, "highest_filled_state_shares": {"O": 0.94, "Si": 0.0, "Hf": 0.04, "Ge": 0.0, "Ac": 0.01}, "lowest_empty_state_shares": {"O": 0.58, "Si": 0.04, "Hf": 0.0, "Ge": 0.36, "Ac": 0.02}, "threshold_shift_V": -0.771, "largest_force_left_eV_per_angstrom": 0.111, "dopants": {"Ac": {"effective_coordination_number": 5.57, "oxygen_bond_angstrom": 2.551, "share_of_its_oxygens_on_Si": 0.16, "share_of_its_oxygens_on_Hf": 0.63}, "Ge": {"effective_coordination_number": 3.67, "oxygen_bond_angstrom": 1.743, "share_of_its_oxygens_on_Si": 0.4, "share_of_its_oxygens_on_Hf": 0.33}}, "Si_O_Si_bridges": 44, "oxygens_on_one_Si": 8, "O_O_bonds": 0}, "structure_from_the_learned_potentials": {"cell_angstrom": [10.5, 10.5, 30.0], "elements": "O Si O O O Si Si Si Si O O Si O O Si O O Si O O O Si O O O O O Si Si Si O O O O O Si O Si O Si O O O Si Si O O O Si Si O O Si O Si O O O O O O Si O O Si O O O O O O Si Hf O O Hf O Hf O Hf O O Hf O Hf O O O O O Hf Hf Hf O O Hf O O O Hf O Hf O Hf O O O O Hf Hf Hf Hf O Hf O O O Hf O O O O O Hf O Hf O O O O Hf O O O O Hf O O O O O Hf O O Ge O O O O O O Ac O Ge Ge Ac O Ge O Ac O O O O Ac O", "tags": "0001011010000111101011011110001101000101110000011001111010000110010101112222112111222211111122212211222211112211122221122121221111122111212222111111111111111111111111", "positions_angstrom": [[9.705, 2.914, 5.512], [5.353, 4.503, 6.923], [2.316, 9.972, 6.037], [5.743, 3.699, 10.917], [0.91, 6.389, 7.853], [10.201, 7.391, 14.326], [5.1, 0.171, 13.148], [0.956, 6.766, 6.254], [1.318, 7.038, 11.91], [6.154, 0.969, 8.119], [7.594, 1.298, 5.95], [10.492, 2.656, 8.663], [0.578, 3.699, 7.567], [7.737, 8.503, 10.592], [4.678, 2.561, 11.362], [1.419, 7.191, 10.285], [10.128, 0.058, 10.424], [9.18, 1.547, 6.289], [5.542, 9.888, 10.044], [6.654, 5.392, 6.544], [8.101, 4.307, 11.602], [2.291, 9.831, 12.074], [1.204, 1.643, 9.041], [9.23, 10.138, 13.024], [0.45, 8.864, 14.8], [5.352, 1.717, 12.59], [10.405, 7.176, 12.697], [7.882, 5.614, 7.549], [3.874, 9.891, 6.574], [2.011, 6.292, 9.039], [0.622, 6.394, 15.188], [6.438, 6.285, 10.233], [5.508, 2.968, 6.406], [1.911, 5.551, 12.253], [10.183, 0.298, 5.939], [0.75, 9.684, 6.502], [4.953, 0.424, 5.871], [7.784, 7.098, 9.832], [9.308, 1.839, 7.888], [2.812, 4.756, 11.174], [9.545, 2.041, 12.17], [4.127, 5.652, 10.854], [0.666, 5.363, 5.43], [6.073, 1.426, 6.553], [3.725, 6.947, 6.736], [9.153, 5.271, 6.705], [5.13, 4.514, 8.544], [2.095, 4.782, 9.697], [8.71, 4.586, 10.1], [10.303, 4.247, 6.246], [4.221, 5.457, 6.279], [9.889, 3.52, 9.889], [0.958, 0.082, 9.48], [7.707, 0.565, 11.052], [5.406, 5.056, 10.052], [3.804, 10.355, 8.138], [1.329, 0.288, 12.962], [2.442, 7.147, 5.8], [4.506, 8.368, 6.499], [0.769, 9.697, 8.136], [0.193, 8.203, 6.037], [6.774, 9.726, 11.051], [6.244, 9.644, 12.588], [7.91, 7.113, 8.2], [4.909, 0.551, 9.088], [2.206, 8.268, 12.491], [7.689, 4.542, 8.77], [4.333, 1.694, 10.041], [3.37, 6.848, 8.332], [2.104, 10.046, 10.476], [9.069, 6.163, 10.256], [9.211, 0.512, 11.654], [0.916, 6.517, 24.131], [0.907, 2.515, 22.563], [0.915, 5.04, 22.747], [4.414, 1.263, 24.143], [7.909, 0.814, 18.828], [2.701, 10.135, 19.164], [2.665, 5.366, 24.563], [0.902, 2.172, 20.451], [2.914, 4.908, 17.037], [7.613, 8.682, 18.851], [6.163, 3.926, 23.037], [6.165, 0.115, 24.57], [0.912, 1.26, 24.143], [7.911, 10.293, 22.749], [7.988, 5.972, 18.788], [2.664, 3.633, 20.944], [2.603, 1.084, 20.656], [6.184, 6.352, 20.62], [6.226, 4.816, 19.251], [4.392, 2.234, 20.483], [7.914, 6.516, 24.134], [4.41, 7.764, 22.556], [0.914, 10.295, 22.742], [9.7, 4.784, 19.005], [2.662, 2.557, 24.517], [7.909, 2.516, 22.557], [9.708, 3.718, 17.184], [9.695, 10.099, 18.911], [6.166, 7.806, 24.511], [7.913, 1.264, 24.141], [4.414, 10.291, 22.754], [2.664, 3.924, 23.041], [9.678, 3.622, 20.74], [4.428, 8.842, 18.958], [4.416, 3.636, 19.062], [1.16, 3.499, 18.919], [6.163, 9.178, 23.039], [9.663, 9.181, 23.027], [6.098, 10.182, 19.246], [2.709, 4.853, 19.265], [5.037, 10.445, 14.728], [4.414, 6.511, 24.138], [2.657, 7.809, 24.508], [9.656, 2.56, 24.519], [7.909, 7.766, 22.548], [0.89, 7.465, 20.381], [2.652, 8.904, 20.858], [9.665, 5.371, 24.561], [4.413, 5.04, 22.748], [2.699, 6.384, 20.587], [9.664, 7.811, 24.498], [4.465, 7.529, 20.453], [4.41, 2.512, 22.558], [2.662, 9.177, 23.033], [0.932, 6.045, 18.716], [4.508, 7.048, 16.053], [5.989, 10.486, 17.078], [6.124, 8.9, 20.925], [7.962, 7.422, 20.4], [9.665, 0.116, 24.559], [6.164, 5.364, 24.562], [9.652, 8.856, 20.681], [7.761, 3.434, 18.917], [7.947, 2.148, 20.479], [2.659, 0.114, 24.562], [4.497, 6.122, 18.726], [7.913, 5.043, 22.746], [0.916, 7.765, 22.545], [6.16, 2.557, 24.512], [9.662, 3.928, 23.042], [6.192, 3.625, 20.929], [0.926, 0.849, 18.641], [0.07, 10.467, 14.16], [9.201, 9.738, 17.03], [6.168, 1.109, 20.701], [9.704, 1.06, 20.564], [8.667, 7.464, 14.744], [4.367, 0.865, 18.928], [3.761, 1.996, 16.215], [1.464, 2.605, 16.62], [10.397, 1.3, 15.232], [4.571, 5.572, 16.922], [8.349, 3.108, 12.772], [2.002, 7.585, 16.596], [3.762, 10.301, 12.392], [4.387, 0.404, 16.369], [3.267, 3.305, 11.741], [7.857, 2.424, 16.679], [9.711, 6.318, 20.583], [7.698, 3.09, 14.283], [2.997, 9.937, 16.932], [1.032, 8.756, 18.768], [7.372, 8.394, 16.395], [6.039, 4.639, 17.062]]}, "structure_after_r2SCAN": {"cell_angstrom": [10.5, 10.5, 30.0], "elements": "O Si O O O Si Si Si Si O O Si O O Si O O Si O O O Si O O O O O Si Si Si O O O O O Si O Si O Si O O O Si Si O O O Si Si O O Si O Si O O O O O O Si O O Si O O O O O O Si Hf O O Hf O Hf O Hf O O Hf O Hf O O O O O Hf Hf Hf O O Hf O O O Hf O Hf O Hf O O O O Hf Hf Hf Hf O Hf O O O Hf O O O O O Hf O Hf O O O O Hf O O O O Hf O O O O O Hf O O Ge O O O O O O Ac O Ge Ge Ac O Ge O Ac O O O O Ac O", "tags": "0001011010000111101011011110001101000101110000011001111010000110010101112222112111222211111122212211222211112211122221122121221111122111212222111111111111111111111111", "positions_angstrom": [[9.705, 2.914, 5.512], [5.353, 4.503, 6.923], [2.316, 9.972, 6.037], [5.747, 3.694, 10.901], [0.91, 6.389, 7.853], [10.21, 7.371, 14.251], [5.133, 0.146, 13.093], [0.956, 6.766, 6.254], [1.328, 7.03, 11.884], [6.154, 0.969, 8.119], [7.594, 1.298, 5.95], [10.492, 2.656, 8.663], [0.578, 3.699, 7.567], [7.766, 8.516, 10.551], [4.681, 2.556, 11.344], [1.415, 7.183, 10.261], [10.146, 0.005, 10.395], [9.18, 1.547, 6.289], [5.565, 9.891, 10.016], [6.654, 5.392, 6.544], [8.114, 4.291, 11.584], [2.343, 9.786, 12.024], [1.204, 1.643, 9.041], [9.234, 10.169, 12.996], [0.454, 8.842, 14.731], [5.367, 1.694, 12.535], [10.405, 7.224, 12.606], [7.882, 5.614, 7.549], [3.874, 9.891, 6.574], [2.011, 6.292, 9.039], [0.679, 6.369, 15.031], [6.44, 6.291, 10.224], [5.508, 2.968, 6.406], [1.9, 5.533, 12.226], [10.183, 0.298, 5.939], [0.75, 9.684, 6.502], [4.953, 0.424, 5.871], [7.796, 7.097, 9.832], [9.308, 1.839, 7.888], [2.815, 4.745, 11.158], [9.617, 2.049, 12.055], [4.129, 5.645, 10.848], [0.666, 5.363, 5.43], [6.073, 1.426, 6.553], [3.725, 6.947, 6.736], [9.153, 5.271, 6.705], [5.13, 4.514, 8.544], [2.11, 4.777, 9.674], [8.714, 4.588, 10.098], [10.303, 4.247, 6.246], [4.221, 5.457, 6.279], [9.902, 3.54, 9.868], [0.978, 0.074, 9.477], [7.742, 0.581, 10.998], [5.414, 5.056, 10.056], [3.804, 10.355, 8.138], [1.353, 0.216, 12.89], [2.442, 7.147, 5.8], [4.506, 8.368, 6.499], [0.769, 9.697, 8.136], [0.193, 8.203, 6.037], [6.812, 9.741, 11.009], [6.291, 9.637, 12.532], [7.91, 7.113, 8.2], [4.909, 0.551, 9.088], [2.284, 8.219, 12.432], [7.689, 4.542, 8.77], [4.324, 1.707, 10.011], [3.37, 6.848, 8.332], [2.143, 10.016, 10.426], [9.079, 6.162, 10.243], [9.246, 0.511, 11.615], [1.071, 6.498, 23.892], [1.063, 2.496, 22.323], [1.071, 5.021, 22.508], [4.569, 1.244, 23.904], [8.012, 0.809, 18.726], [2.811, 10.168, 18.953], [2.821, 5.348, 24.324], [1.048, 2.185, 20.196], [3.06, 5.0, 16.777], [7.827, 8.717, 18.632], [6.318, 3.908, 22.798], [6.321, 0.096, 24.33], [1.067, 1.241, 23.903], [8.067, 10.275, 22.509], [8.167, 6.005, 18.53], [2.824, 3.649, 20.71], [2.758, 1.11, 20.43], [6.338, 6.354, 20.336], [6.412, 4.822, 18.961], [4.535, 2.268, 20.237], [8.07, 6.497, 23.894], [4.566, 7.745, 22.316], [1.069, 10.276, 22.502], [9.844, 4.764, 18.72], [2.818, 2.538, 24.278], [8.064, 2.498, 22.318], [9.918, 3.726, 16.972], [9.807, 10.117, 18.716], [6.322, 7.787, 24.271], [8.068, 1.246, 23.902], [4.57, 10.272, 22.515], [2.819, 3.906, 22.802], [9.834, 3.619, 20.494], [4.581, 8.867, 18.75], [4.576, 3.682, 18.822], [1.35, 3.523, 18.68], [6.319, 9.159, 22.799], [9.818, 9.162, 22.788], [6.237, 10.205, 19.082], [2.86, 4.886, 19.051], [5.063, 10.384, 14.646], [4.57, 6.492, 23.899], [2.813, 7.79, 24.269], [9.812, 2.542, 24.28], [8.065, 7.747, 22.309], [1.027, 7.465, 20.149], [2.781, 8.908, 20.617], [9.82, 5.352, 24.322], [4.568, 5.021, 22.508], [2.84, 6.392, 20.388], [9.82, 7.793, 24.259], [4.609, 7.529, 20.213], [4.566, 2.494, 22.319], [2.818, 9.158, 22.794], [1.098, 6.074, 18.484], [4.704, 7.162, 15.855], [6.143, 10.514, 16.914], [6.295, 8.885, 20.695], [8.128, 7.413, 20.165], [9.82, 0.098, 24.32], [6.319, 5.346, 24.322], [9.803, 8.856, 20.488], [7.934, 3.434, 18.65], [8.074, 2.191, 20.253], [2.814, 0.096, 24.323], [4.588, 6.177, 18.501], [8.069, 5.025, 22.506], [1.071, 7.747, 22.305], [6.316, 2.538, 24.273], [9.817, 3.91, 22.803], [6.363, 3.637, 20.677], [1.06, 0.868, 18.448], [0.101, 10.448, 14.12], [9.204, 10.069, 16.803], [6.275, 1.128, 20.519], [9.848, 1.067, 20.328], [8.678, 7.421, 14.644], [4.509, 0.892, 18.691], [3.927, 2.042, 16.019], [1.653, 2.766, 16.336], [10.473, 1.382, 15.048], [4.71, 5.663, 16.701], [8.346, 3.021, 12.695], [2.138, 7.596, 16.426], [3.812, 10.272, 12.304], [4.513, 0.459, 16.287], [3.271, 3.298, 11.728], [8.248, 2.024, 16.481], [9.866, 6.319, 20.352], [7.675, 2.886, 14.18], [3.115, 9.98, 16.791], [1.134, 8.774, 18.531], [7.274, 8.287, 16.252], [6.2, 4.814, 16.837]]}, "run_times": ["melt and quench of 2 cells with the learned potential PET-MAD, 64 runs (166 atoms): 2,563 to 6,130 s each on 4 vCPUs (AMD EPYC, Intel Xeon).", "r²SCAN relaxation, 128 runs (166 atoms): 280 to 3,673 s each on 16 vCPUs (AMD EPYC, Intel Xeon).", "HSE06 single point, 4 runs (166 atoms): 729 to 1,142 s each on 16 vCPUs (AMD EPYC)."]}